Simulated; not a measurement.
{"fragment": "N(CH3)2", "formula": "C2H6N", "face": "NiSi(010)", "about": "Part of a network of reactions for the thermal atomic layer deposition of NiSi on itself. The slab was cut from the crystal at rev-vdW-DF2's lattice (a = 5.156, b = 3.364, c = 5.600 Å), and is 6.7 Å thick, with its lowest 40% of atoms held and Ni and Si outermost. In rev-vdW-DF2 its surface energy is 16% above that of the lowest face that was tried, (111), at chemical potentials midway between those of the film's equilibria with its two neighbouring solids. In rev-vdW-DF2's tests of this slab with Cl, CO and an adatom, a finer k-mesh than the energies' moved an energy of adsorption by up to 0.01 eV (0.9%), a wider cell (where the site was the same) by 0.05 eV (3.9%), and more held layers by 0.03 eV (2.3%), where the percentages are of those energies' mean size. Large adsorbates in the wide cell also shift the top atoms sideways, by up to 0.5 Å, which those tests don't cover. ", "method": "Plane-wave PAW DFT. rev-vdW-DF2 made the structures and vibrations, from starts that learned potentials proposed, and r²SCAN+rVV10, optB88-vdW and RPBE are single points on those structures. optB88-vdW is close kin to rev-vdW-DF2, so their agreement shows little, and RPBE has no dispersion, so it binds large fragments too weakly. A star marks what is adsorbed. Each fragment is alone in its cell on a clean face, where a film that grows is crowded and rough. Energies are electronic, with no zero-point energy unless they say so. The slab is Ni40Si40, with its lowest 32 atoms held, in a cell of 1.16 nm² by 22.5 Å, with a dipole correction. Its k-mesh is 2×2 shifted for structures and 3×3 shifted for energies, which are extrapolated from a Gaussian smearing of 0.2 eV. Each energy had a search for lower electronic states. rev-vdW-DF2's also tested for a magnet, and the other methods have spin only where it found one. Free molecules and solids were relaxed in rev-vdW-DF2 too, in cells and meshes of their own, and each method has one cutoff for them and the slab. Atoms count as bonded within 1.22 times the sum of their covalent radii plus 0.1 Å, and hollows of different stacking aren't told apart. Wavenumbers are with the slab held still, so by the reduced mass the stretch of a bond to one of its atoms is too low, by up to about half where that atom is much the lighter.", "search": "The learned potential PET-MAD relaxed 112 starts, which were made by docking it at random sites. It then tried 64 changes to the lowest. Another learned potential relaxed 144 more starts. DFT relaxed 3 of the proposed structures.", "known_errors": ["Against 9 binding energies of H, O and small molecules on Ru, Rh and Ir, derived from measurements, the mean absolute error was 0.33 eV (29% of the mean size) in rev-vdW-DF2, 0.49 (43%) in r²SCAN+rVV10, 0.33 (29%) in optB88-vdW and 0.29 (25%) in RPBE. In rev-vdW-DF2, all of them were too strong. RPBE's error is mostly that of NH₃ and two alkanes, which it binds too weakly or not at all. In rev-vdW-DF2, 7 differences between them of over 0.2 eV (0.61 on average) were 25% off, and 100% had the right sign. So rev-vdW-DF2 missed our pass mark (0.2 eV and 25%, with differences under 50% off and 85% right in sign). Trends between faces are barely tested. No measured case had a halogen, a precursor or a large ligand, or was on Mo or a compound.", "A random 75 early fragments were searched again, about three times as hard and from another seed. In rev-vdW-DF2 that found a state over 0.1 eV lower (3% of a mean formation energy) in 6 of them, by at most 0.8 eV. The larger ones among them had had about 50 to 65 starts on PET-MAD, where later ones have 112."], "first_starts_that_became_something_else_on_PET-MAD": {"CH3NCH2* + H*": 6}, "formation_energy_eV": {"reaction": "2 CH4(g) + NH3(g) → N(CH3)2* + 2.5 H2(g)", "rev-vdW-DF2": 0.68, "r²SCAN+rVV10": 0.74, "optB88-vdW": 0.63, "RPBE": 1.96, "range": "1.33 eV, 133% of their mean size (0.11 eV without RPBE)", "signs": "agree"}, "in_rev-vdW-DF2": {"bonded": "N to 2 Si", "bonds_to_the_slab_Å": {"N5–Si(s)": [1.99, 2.01]}, "own_bonds_Å": {"C1–H2": 1.1, "C1–H3": 1.1, "C1–H4": 1.1, "C1–N5": 1.48, "N5–C6": 1.49, "C6–H7": 1.11, "C6–H8": 1.1, "C6–H9": 1.1}, "bader_charge_e": -0.74, "bader_charges_e": {"C1": 0.28, "H2": 0.03, "H3": 0.02, "H4": 0.02, "N5": -1.43, "C6": 0.26, "H7": 0.02, "H8": 0.03, "H9": 0.03}, "work_function_eV": {"clean": 5.01, "with_it": 4.25}, "largest_move_of_a_slab_atom_Å": 0.26, "wavenumbers_cm-1": "119 132 185 207 255 276 296 411 471 861 993 1064 1082 1133 1173 1370 1390 1398 1412 1413 1434 2839 2877 2951 2954 2993 3000", "poses_and_their_eV_above_it_on_the_structures_mesh": [["N to 2 Si", 0.0], ["N to 1 Si", 0.14], ["N to 1 Si", 0.17]], "structure_Å": "C1 0.00 0.00 2.32; H2 0.58 0.72 2.92; H3 0.71 -0.62 1.75; H4 -0.59 -0.65 2.98; N5 -0.91 0.72 1.39; C6 -1.85 1.51 2.22; H7 -2.57 2.06 1.58; H8 -2.42 0.84 2.89; H9 -1.30 2.25 2.82; Si(s) 0.02 1.84 0.04; Si(s) -1.97 -0.35 0.05"}, "run_times": ["a search for a fragment's poses with the learned potential PET-MAD (89 atoms): 415 s on 16 vCPUs (Intel Xeon).", "relaxations with a learned potential, and not DFT (89 atoms): 25 s on one shared H100.", "rev-vdW-DF2 relaxation of a slab, 4 runs (80 to 89 atoms): 40 to 119 s each on 16 vCPUs (AMD EPYC, Intel Xeon).", "rev-vdW-DF2 single point on a slab, with a search for lower electronic states, 3 runs (80 to 89 atoms): 25 to 323 s each on 16 vCPUs (AMD EPYC, Intel Xeon).", "r²SCAN+rVV10 single point on a slab, with a search for lower electronic states, 2 runs (80 to 89 atoms): 236 to 243 s each on 16 vCPUs (Intel Xeon).", "optB88-vdW single point on a slab, with a search for lower electronic states, 2 runs (80 to 89 atoms): 48 to 131 s each on 16 vCPUs (Intel Xeon).", "RPBE single point on a slab, with a search for lower electronic states, 2 runs (80 to 89 atoms): 28 to 59 s each on 16 vCPUs (AMD EPYC, Intel Xeon).", "rev-vdW-DF2 force constants of an adsorbate by finite differences in the DFT code, 2 runs (89 atoms): 417 to 550 s each on 16 vCPUs (AMD EPYC)."]}